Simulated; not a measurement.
{"formula": "Y6Bi2SbTe3", "space_group": "C2/m", "property": "optical response and colour of a metal", "method": {"name": "r²SCAN+rVV10", "program": "dft", "known_error": "In our tests on 21 metals, its reflectance near 633 nm missed the measured one by 4 percentage points in the median, but by 19 to 28 in copper, TiN and AuAl₂, and in an earlier test by 38 in VN."}, "notes": ["The spectrum is that of independent particles, without local fields or spin–orbit coupling. The free electrons' damping isn't calculated, but taken as 0.1 eV. The transitions between bands are smeared by 0.1 eV, and their lifetimes, which would smooth peaks and dips, are left out.", "A reflectance is a flat surface's at normal incidence, and the colour is that of its mirror reflection in daylight. They and ε are means over polarisations. The film is free-standing and has that mean ε, and the sunlight is AM1.5G. The sphere is far smaller than the wavelength, and a value for a range is a mean over photon energy.", "The lowest plasmon is taken as the first energy at which ε₁ rises through zero with an ε₂ under 2, or under 5 if that zero is sharp. The strongest peak of energy loss can lie far higher."], "structure": {"cell": {"a": 19.094, "b": 4.386, "c": 8.767, "beta": 102.92}, "sites": [["Y", "4i", 0.163, 0, 0.0829], ["Y", "4i", 0.1671, 0, 0.5818], ["Y", "4i", 0.5001, 0, 0.2408], ["Bi", "4i", 0.3335, 0, 0.6665], ["Sb", "2a", 0, 0, 0], ["Te", "2c", 0, 0, 0.5], ["Te", "4i", 0.3321, 0, 0.1663]], "relaxed_in": "r²SCAN+rVV10", "starting_structure": "a calculated one from the Alexandria database"}, "values": {"unscreened_plasma_energy_of_free_electrons_eV": 4.07, "least_unscreened_plasma_energy_over_polarisations_eV": 3.79, "polarisation_of_plasmon_and_onset": "in the direction in which the crystal conducts best", "lowest_plasmon_eV": 1.29, "interband_onset_eV": null, "width_of_clear_window_above_plasmon_eV": 0.0, "reflectance_percent": {"450 nm": 34, "550 nm": 31, "633 nm": 28, "650 nm": 27}, "permittivity_at_633_nm": {"ε1": 7.8, "ε2": 5.3}, "interband_ε2": {"0.5 eV": 5.6, "0.75 eV": 1.7, "1 eV": 0.85, "1.25 eV": 1.0, "1.5 eV": 2.7, "2 eV": 5.4, "3 eV": 9.2, "5 eV": 9.9}, "colour_CIELAB": {"L*": 63, "a*": -2, "b*": -4, "C*": 5}, "sunlight_absorbed_by_an_opaque_piece_percent": 59, "daylight_through_a_10_nm_film_percent": 49, "width_of_hyperbolic_range_eV": 0.0, "absorption_of_a_small_sphere_in_water_um2_per_um3": {"400 to 700 nm": 11, "700 to 1350 nm": 16}, "mean_interband_ε2_from_800_to_2500_nm": 1.8}, "ground_state": {"method": "r²SCAN+rVV10", "program": "dft", "energy_above_hull_meV_per_atom": 6, "magnetic_order": "none"}, "notes_on_the_results": {"notes": ["The free electrons' plasma energy is 4.07 eV (4.4 along a, 4.0 along b and 3.8 perpendicular to the ab plane). The plasmon is given for light polarised in the direction in which the crystal conducts best. With the transitions between bands, the lowest plasmon lies at 1.29 eV, where that polarisation's ε₁ rises through zero and ε₂, with the free electrons' part, is 2.0. With such a loss a zero counts only if its width is under a fifth of its energy, and this one's width is 0.17 eV, which depends on the assumed damping.", "Up to 8 eV, the mean ε₂ of the transitions between bands has a local peak of 10 at 4.6 eV. For light polarised in the direction in which the crystal conducts best, the ε₂ of the transitions between bands is already over 1 at 0.3 eV, the lowest energy that is looked at, so no onset is given. But it falls under 1 higher up. Counting only energies below 5 eV, it stays there longest from 0.92 eV, and that stretch ends at 1.26 eV. It is over 1 at the plasmon, so no clear window, in which it would stay under 1, opens there.", "Between 0.5 and 5 eV, a small sphere of it in water absorbs with its most prominent peak at 1.17 eV, where its cross-section for each volume is 69 μm² per μm³ and ε is −3.3 + 1.6i for the polarisation that absorbs most. The sphere's plasmon needs ε₁ near −3.5 and a small ε₂.", "From 5.26 eV to 5.84 eV, ε₁ is negative for one polarisation and positive for another, and that is the widest of several such stretches. But to count as hyperbolic it has to be larger in size than ε₂ in both, and no such range is 0.05 eV wide. Within that stretch it comes nearest at 5.60 eV, where ε is −0.98 + 8.5i at 47° from a and 0.90 + 7.7i at 34° from c."]}, "run_times": {"this_property": ["r²SCAN+rVV10 single point with independent-particle optics (12 atoms, 200 k-points, 100-point k-mesh for the optics, 208 bands, k·p interpolation between the k-points): 70 s on 16 vCPUs (AMD EPYC)."]}}